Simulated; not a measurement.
{"formula": "Sc7NBr12", "space_group": "R-3", "property": "magnetic moments under pressure", "method": {"name": "r²SCAN+rVV10, from cells of slightly less and more volume with the shape and atoms relaxed, at 0 K", "program": "dft", "known_error": "In our tests of r²SCAN on three strongly magnetic metals, the net moment's fall with pressure was within 12% of the measured one in two of them, but three times too small in YFe₂, and in 29 crystals whose d ln m/d ln V was 1 or more, another meta-GGA found no magnetic order in half, and typically differed by a factor of two in the rest."}, "notes": ["The remaining notes are on the crystal's structure and ground state.", "Without a U, r²SCAN+rVV10 can turn an insulating oxide or halide with moments into a metal.", "r²SCAN+rVV10 can give a metal moments that are too large, or that the real one lacks, and can choose the wrong order."], "caution": "The crystal's structure or ground state is in some doubt; see the notes after the results.", "values": {"log_moment_slope_with_log_volume": 2.42, "hydrostatic_bulk_modulus_GPa": 31.8}, "structure": {"cell": {"a": 13.574, "c": 9.137}, "sites": [["Sc", "3a", 0, 0, 0], ["Sc", "18f", 0.043, 0.1524, 0.3623], ["N", "3b", 0, 0, 0.5], ["Br", "18f", 0.0239, 0.5872, 0.165], ["Br", "18f", 0.0521, 0.1821, 0.8317]], "relaxed_in": "r²SCAN+rVV10", "starting_structure": "a calculated one from the Alexandria database"}, "ground_state": {"method": "r²SCAN+rVV10", "program": "dft", "energy_above_hull_meV_per_atom": 0, "magnetic_order": "ferrimagnetic", "kind_of_order_is_decided_in_this_method": false}, "notes_on_the_results": {"notes": ["With 2% less and more volume (steps of 0.02 in ln V), and the shape and atoms relaxed, in the same magnetic order, the pressure changes by +0.69 and −0.59 GPa, which is a bulk modulus of 31.8 GPa. Each 1% of volume changes a by 0.35% and c by 0.30%.", "The integral of the spin density's size, which is 0.06 μB per atom, changes by −5.14% when squeezed and by +4.53% when stretched, so d ln m/d ln V is 2.42.", "The remaining notes are on the crystal's structure and ground state.", "The magnetic order is undecided, since the lowest states are too close to rank with confidence."]}, "run_times": {"this_property": ["r²SCAN+rVV10 relaxation in a fixed cell, 5 runs (20 atoms, 6×6×6 k-mesh, spin-polarised): from 17 s (1 step) to 2.2 min (4 steps) on 16 vCPUs, summing to 7.1 min."]}}